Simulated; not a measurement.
{"conductor": "Ru (hcp)", "grain_boundary": "asymmetric 77° boundary (9 -5 -4 -3)/(-3 8 -5 -7)", "guest": "O", "series": ["One O atom in each repeat of the asymmetric 77° boundary (9 -5 -4 -3)/(-3 8 -5 -7) of Ru (hcp)"], "method_of_the_energies": "Plane-wave PAW DFT in our DFT code, at 0 K, without vibrations or spin–orbit coupling. The periodic cell has 204 atoms, and two boundaries about 15 Å apart, which an inversion makes alike. r²SCAN relaxed its atoms (to 0.015 eV/Å, on a coarser mesh, and without the program's test for saddles) and its third vector. The energies are single points on a mesh of 24 k-points in the whole zone, in a single layer along the normal, with a Gaussian smearing of 0.15 eV extrapolated to none, and with the search for lower electronic states on. Those in PBEsol and RPBE are on r²SCAN's structures, scaled evenly to each method's own bulk volume. The plane waves fade out smoothly around 540 eV in r²SCAN, 510 eV in PBEsol and 510 eV in RPBE. The segregation energy is the cost of moving the guest to the boundary from the perfect crystal, so a negative one favours the boundary. In the perfect crystal the guest has the lowest of 3 forms that r²SCAN relaxed, in holes that a learned potential proposed or in an atom's place. That cell is fixed, and has 144 sites and 66 k-points. Any of the host's atoms that are gained or lost count at the bulk's energy. The clean boundary has the same cutoffs and k-points.", "method_of_the_resistance": "Landauer transmission at zero bias between two semi-infinite perfect crystals, from plane-wave PAW DFT in our DFT code, in r²SCAN, PBEsol and LAK (the meta-GGA of Lebeda, Aschebrock and Kümmel), all on one structure. The junction's potential comes from a slab of 306 atoms, with about 15 Å or more of each crystal, k-points that span 38 Å or more, a Gaussian smearing of 0.1 eV and no search for lower electronic states. Each crystal's potential comes from a bulk run of its own. The plane waves fade out smoothly around 540 eV in r²SCAN, 510 eV in PBEsol and 570 eV in LAK. The conductance per area, G, is averaged over the electrons' energies at 300 K, with the atoms at rest, and is summed over 62 inequivalent k-points in r²SCAN, on a fixed mesh of 12×10. With G₁ and G₂ the perfect crystals' ballistic conductances, the specific resistance is 1/G − (1/G₁ + 1/G₂)/2, a formula that takes the arriving electrons' directions to be randomised. 1 fΩ m² is 10⁻¹⁵ Ω m². The junction is one boundary of the periodic cell, cut midway to the next on each side, and not relaxed again. The program's second, refined self-consistent run was left out.", "structure_found_by": "The clean boundary is the lowest that r²SCAN relaxed after a search on learned potentials. The learned potential PET-MAD relaxed one O atom in each of 128 of the boundary's holes, which gave 116 unlike sites that lie within 4 Å of its plane and beside a disturbed atom. This series takes that potential's three lowest, and others spread evenly over its ranks. This one was number 60 from the lowest, and r²SCAN relaxed it, with no annealing. The guests repeat with the cell.", "tests": "For three lone O and C atoms at such boundaries in Ru and Cu, finer meshes at the boundary changed the segregation energy by at most 0.025 eV (2.5%). A finer sum over k-points, with 15 Å of each crystal in place of 11, changed the added resistance by at most 3% of itself. Thicker grains weren't tested with a guest. Without one, grains about 1.7 times as thick changed the resistance by 7% in MoSi2, by 4% in Cu and by under 2% in seven other conductors. On 15 ordered grain boundaries in 11 conductors, 25 Å of each crystal in the slab changed the resistance by at most 0.5%. As a second code, SIESTA with TBtrans repeated 21 of our smaller general boundaries and faults in PBEsol, on the same structures and by the same formula. Of those, 9 had guests, and all were drawn at random. Our DFT code's whole resistance differed from SIESTA's by a median 0.9%, and by at most 19%.", "lab_check": "We found no usable measurement of what a known amount of an impurity adds to a boundary's resistance. On elemental metals' clean boundaries this method missed its lab check, as in earlier studies, since real polycrystals resisted up to several times as much. These energies haven't been compared with measurements.", "geometry": {"chosen": "At random, from the boundaries with unlike planes on the two sides that fit a small periodic cell, are turned by over 15° and lie over 10° from a symmetric one. It stands for a general boundary, but isn't a draw from a real film's.", "lower grain": {"plane": "(9 -5 -4 -3)", "along_x": "[-1 -4 5 -3]"}, "upper grain": {"plane": "(-3 8 -5 -7)", "along_x": "[-4 -1 5 -3]"}, "disorientation_deg": 77, "that_smallest_equivalent_rotation's_axis_from_the_boundary's_normal_deg": 36, "largest_strain_of_either_grain_in_the_plane_percent": 0.14, "r²SCAN_lattice_constants_A": [2.704, 2.704, 4.262]}, "guests_per_nm2": 1.09, "segregation_energy_eV": {"r²SCAN": -0.61, "PBEsol": -0.69, "RPBE": -0.57}, "resistance": {"r²SCAN": {"specific_resistance_fOhm_m2": 0.797, "conductance_per_fOhm_m2": 0.7017, "perfect_crystal's_ballistic_conductance_per_fOhm_m2": {"lower grain": 1.53, "upper grain": 1.66}, "percent_of_channels_reflected": {"lower grain": 54.2, "upper grain": 57.6}, "percent_that_must_reflect_for_want_of_a_channel_at_the_same_wavevector_of_this_cell": {"lower grain": 1.0, "upper grain": 8.0}, "change_in_the_resistance_on_every_other_k_point_percent": -0.6}, "PBEsol": {"specific_resistance_fOhm_m2": 0.799, "conductance_per_fOhm_m2": 0.6992, "perfect_crystal's_ballistic_conductance_per_fOhm_m2": {"lower grain": 1.53, "upper grain": 1.65}, "percent_of_channels_reflected": {"lower grain": 54.2, "upper grain": 57.6}, "percent_that_must_reflect_for_want_of_a_channel_at_the_same_wavevector_of_this_cell": {"lower grain": 1.0, "upper grain": 8.0}, "change_in_the_resistance_on_every_other_k_point_percent": -0.5}, "LAK": {"specific_resistance_fOhm_m2": 0.805, "conductance_per_fOhm_m2": 0.6984, "perfect_crystal's_ballistic_conductance_per_fOhm_m2": {"lower grain": 1.53, "upper grain": 1.66}, "percent_of_channels_reflected": {"lower grain": 54.5, "upper grain": 57.9}, "percent_that_must_reflect_for_want_of_a_channel_at_the_same_wavevector_of_this_cell": {"lower grain": 1.0, "upper grain": 9.0}, "change_in_the_resistance_on_every_other_k_point_percent": -0.5}}, "its_range_across_methods_as_percent_of_their_mean": 0.9, "resistivity_that_one_such_boundary_across_a_line_every_10_nm_would_add_uOhm_cm": {"r²SCAN": 7.97, "PBEsol": 7.99, "LAK": 8.05}, "the_clean_boundary": {"r²SCAN_energy_J_m2": 1.85, "specific_resistance_fOhm_m2": {"r²SCAN": 0.704, "PBEsol": 0.706, "LAK": 0.713}}, "added_resistance": {"fOhm_m2": {"r²SCAN": 0.093, "PBEsol": 0.093, "LAK": 0.092}, "as_percent_of_the_clean": {"r²SCAN": 13.2, "PBEsol": 13.2, "LAK": 12.9}, "agreement": "Every method has the resistance rise.", "fOhm_m2_on_every_other_k_point": {"r²SCAN": 0.096, "PBEsol": 0.095, "LAK": 0.094}}, "the_boundary": {"about": "In r²SCAN, against the perfect crystal with as many atoms. An atom is disturbed if its dozen or so nearest neighbours lie, as a root mean square, over 0.26 Å from their places on either side. Those counts, the distances and the holes are of the host's atoms alone. A guest's neighbours reach to 1.25 times its shortest bond to another element, allowing for the atoms' sizes.", "guests": [{"height_over_the_boundary's_plane_A": 1.7, "neighbours_A": [["Ru", 1.96], ["Ru", 1.99], ["Ru", 2.05], ["Ru", 2.19], ["Ru", 2.38]], "Voronoi_volume_A3": 10.5, "Bader_charge_e": -0.98}], "the_guest_in_the_bulk": {"sort": "an added atom", "neighbours_A": [["Ru", 1.88], ["Ru", 1.91], ["Ru", 1.91], ["Ru", 1.91]], "Voronoi_volume_A3": 9.9, "Bader_charge_e": -0.98}, "farthest_that_a_host_atom_moved_A": 0.81, "with_the_guests": {"repeat's_area_A2": 92.0, "excess_volume_A3_per_A2": 0.29, "disturbed_atoms_per_nm2": 36.9, "thickness_of_their_layer_A": 6.6, "change_in_pairs_within_3.24_A_per_nm2": {"Ru–Ru": -20.6}, "shortest_distances_A": {"Ru–Ru": {"here": 2.34, "in_the_bulk": 2.64}}, "roomiest_hole's_distance_to_its_atoms_A": {"here": 2.2, "in_the_bulk": 1.89}}, "clean": {"repeat's_area_A2": 92.0, "excess_volume_A3_per_A2": 0.25, "disturbed_atoms_per_nm2": 32.6, "thickness_of_their_layer_A": 5.1, "change_in_pairs_within_3.24_A_per_nm2": {"Ru–Ru": -18.5}, "shortest_distances_A": {"Ru–Ru": {"here": 2.28, "in_the_bulk": 2.64}}, "roomiest_hole's_distance_to_its_atoms_A": {"here": 2.13, "in_the_bulk": 1.89}}}, "structure": {"repeat_in_the_plane_A": [[8.3278, 0.0, 0.0], [-1.3171, 11.0508, 0.0]], "lower_crystal": {"fills_the_heights_below_A": 0.0, "vectors_A": [[8.3278, 0.0, 0.0], [-1.3171, 11.0508, 0.0], [3.945, -2.4985, 0.2934]], "atoms_A": [["Ru", 4.272, 11.716, -1.051], ["Ru", 3.614, 9.329, -0.122]]}, "atoms_between_A": [["Ru", 3.394, 1.719, 0.131], ["Ru", -0.766, 6.838, 0.152], ["Ru", 6.026, 10.28, 0.406], ["Ru", 3.181, 4.328, 0.46], ["Ru", 1.646, 7.784, 0.695], ["Ru", 7.126, 1.825, 0.764], ["Ru", 5.583, 5.269, 0.99], ["Ru", 1.425, 10.388, 1.048], ["Ru", 1.205, 2.769, 1.299], ["Ru", 5.366, 7.892, 1.323], ["Ru", 5.154, 0.277, 1.585], ["Ru", 0.989, 5.385, 1.634], ["Ru", -0.552, 8.842, 1.887], ["Ru", 4.937, 2.878, 1.939], ["Ru", 3.392, 6.333, 2.177], ["Ru", 0.547, 0.396, 2.25], ["Ru", 7.346, 3.818, 2.496], ["Ru", 3.158, 8.953, 2.527], ["Ru", 7.111, 6.456, 2.746], ["Ru", 2.97, 1.336, 2.809], ["Ru", 5.584, 9.892, 3.054], ["Ru", 2.74, 3.948, 3.083], ["Ru", 1.187, 7.397, 3.35], ["Ru", 6.697, 1.453, 3.41], ["Ru", 5.127, 4.853, 3.633], ["Ru", 0.985, 10.018, 3.709], ["Ru", 0.778, 2.362, 3.963], ["Ru", 4.935, 7.482, 3.966], ["Ru", 3.381, 10.97, 4.234], ["Ru", 0.58, 4.953, 4.271], ["Ru", -1.002, 8.478, 4.513], ["Ru", 4.567, 2.493, 4.639], ["Ru", 2.929, 5.979, 4.827], ["Ru", 0.168, -0.002, 4.917], ["Ru", 2.712, 8.563, 5.144], ["Ru", 6.941, 3.439, 5.159], ["Ru", 6.674, 6.021, 5.229], ["Ru", 2.558, 0.965, 5.463], ["Ru", 5.04, 9.542, 5.588], ["Ru", 2.34, 3.566, 5.629], ["Ru", 0.718, 6.99, 5.89], ["Ru", 6.354, 1.063, 6.025], ["Ru", 0.561, 9.618, 6.289], ["Ru", 4.828, 4.51, 6.334], ["Ru", 4.468, 7.137, 6.542], ["Ru", 0.509, 2.01, 6.677], ["Ru", 3.047, 10.669, 6.888], ["Ru", 0.259, 4.575, 7.008], ["Ru", 6.476, 8.834, 7.36], ["Ru", 4.571, 2.144, 7.543], ["Ru", 6.756, 6.282, 7.555], ["Ru", 2.232, 6.263, 7.647], ["Ru", 2.687, 3.797, 8.01], ["Ru", -0.579, 10.849, 8.181], ["Ru", 0.299, 7.985, 8.307], ["Ru", 4.041, 8.948, 8.327], ["Ru", 7.053, 1.378, 8.466], ["Ru", 6.443, 3.906, 8.472], ["Ru", 4.523, 5.638, 8.8], ["O", 3.168, 7.339, 9.03], ["Ru", 2.538, 1.446, 9.044], ["Ru", 1.818, 9.994, 9.059], ["Ru", 0.499, 3.167, 9.283], ["Ru", -0.044, 5.694, 9.45], ["Ru", 5.711, 10.104, 9.673], ["Ru", 6.338, 7.549, 9.699], ["Ru", 4.926, 0.751, 9.871], ["Ru", 4.309, 3.298, 9.977], ["Ru", 2.341, 5.042, 10.277], ["Ru", 1.685, 7.644, 10.407], ["Ru", -0.287, 9.375, 10.566], ["Ru", 0.351, 0.891, 10.581], ["Ru", 6.701, 2.613, 10.812], ["Ru", 6.076, 5.165, 10.852], ["Ru", 3.443, 9.509, 11.133], ["Ru", 4.124, 6.897, 11.162], ["Ru", 2.762, 0.172, 11.367], ["Ru", 2.11, 2.709, 11.416], ["Ru", 0.141, 4.462, 11.72], ["Ru", -0.493, 7.041, 11.772], ["Ru", 5.836, 8.79, 11.986], ["Ru", 6.502, 0.29, 12.035], ["Ru", 4.52, 2.025, 12.246], ["Ru", 3.871, 4.573, 12.35], ["Ru", 1.249, 8.893, 12.629], ["Ru", 1.898, 6.305, 12.631], ["Ru", -0.735, 10.645, 12.876], ["Ru", -0.085, 2.14, 12.917], ["Ru", 6.278, 3.881, 13.164], ["Ru", 5.61, 6.449, 13.212], ["Ru", 3.651, 8.196, 13.459], ["Ru", 2.987, 10.743, 13.49], ["Ru", 2.33, 1.446, 13.747], ["Ru", 1.679, 3.983, 13.81], ["Ru", -0.305, 5.746, 14.045], ["Ru", -0.957, 8.311, 14.099], ["Ru", 5.397, 10.052, 14.345], ["Ru", 6.053, 1.552, 14.384], ["Ru", 4.086, 3.29, 14.633], ["Ru", 3.427, 5.862, 14.686], ["Ru", 1.45, 7.615, 14.931], ["Ru", 0.79, 10.176, 14.98]], "upper_crystal": {"fills_the_heights_above_A": 15.098, "vectors_A": [[-8.3278, 0.0, 0.0], [1.3171, -11.0508, 0.0], [-2.6312, 4.303, 0.2932]], "atoms_A": [["Ru", 0.793, 10.164, 14.976], ["Ru", -0.737, 10.636, 12.874]]}}, "run_times": ["relaxations of the guest in the boundary's holes, on the learned potential PET-MAD (204 atoms): 318 s on 32 vCPUs (Intel Xeon).", "r²SCAN relaxation of the boundary with its guest, in our DFT code (204 atoms): 21 s on one H200.", "r²SCAN single points of the grains' perfect crystals, in our DFT code, 2 runs (2 atoms): 6 to 12 s each on one H200.", "r²SCAN relaxation of the clean boundary, in our DFT code (202 atoms): 14 s on one H200.", "relaxations of the guest in the perfect crystal's holes, on the learned potential PET-MAD (145 atoms): 95 s on 16 vCPUs (Intel Xeon).", "r²SCAN relaxation of the guest in the perfect crystal, in our DFT code, 3 runs (144 to 145 atoms): 184 to 344 s each on 16 vCPUs (AMD EPYC).", "r²SCAN single point of the perfect supercell, in our DFT code (144 atoms): 56 s on 16 vCPUs (AMD EPYC).", "r²SCAN single point of the guest in the perfect crystal, in our DFT code (145 atoms): 90 s on one H200.", "r²SCAN single point of the perfect supercell, in our DFT code (144 atoms): 72 s on one H200.", "PBEsol relaxation of the bulk, in our DFT code (2 atoms): 8 s on 16 vCPUs (AMD EPYC).", "PBEsol single point of the guest in the perfect crystal, in our DFT code (145 atoms): 56 s on one H200.", "PBEsol single point of the perfect supercell, in our DFT code (144 atoms): 40 s on one H200.", "RPBE relaxation of the bulk, in our DFT code (2 atoms): 9 s on 16 vCPUs (AMD EPYC).", "RPBE single point of the guest in the perfect crystal, in our DFT code (145 atoms): 57 s on one H200.", "RPBE single point of the perfect supercell, in our DFT code (144 atoms): 44 s on one H200.", "r²SCAN single point of the bicrystal with its guests, in our DFT code (204 atoms): 86 s on one H200.", "PBEsol single point of the bicrystal with its guests, in our DFT code (204 atoms): 43 s on one H200.", "PBEsol single points of the grains' perfect crystals, in our DFT code (2 atoms): 9 s on one H200.", "RPBE single point of the bicrystal with its guests, in our DFT code (204 atoms): 45 s on one H200.", "RPBE single points of the grains' perfect crystals, in our DFT code (2 atoms): 10 s on one H200.", "r²SCAN single point of the bicrystal, in our DFT code (202 atoms): 90 s on one H100.", "PBEsol single point of the bicrystal, in our DFT code (202 atoms): 56 s on one H200.", "RPBE single point of the bicrystal, in our DFT code (202 atoms): 45 s on one H200.", "r²SCAN transmission in our DFT code, 2 runs (305 to 306 atoms): 259 to 277 s each on one H200.", "PBEsol transmission in our DFT code, 2 runs (305 to 306 atoms): 231 to 252 s each on one H200.", "LAK transmission in our DFT code, 2 runs (305 to 306 atoms): 287 to 299 s each on one H200.", "r²SCAN relaxation of the boundary with its guests taken out again, in our DFT code (202 atoms): 21 s on one H200."]}